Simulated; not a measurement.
{"series": "Capture at the levels of Be_C–Ge_C in diamond", "what_changes": "the charge", "about": "These values are gathered from the members' own records, and the series may have further members that aren't given here. A pair of members is compared in the methods that have both. The methods disagree on it if two put it in opposite orders, each by more than any stated margin, and it's otherwise too close to tell if one is within that margin. Signs are counted likewise. A percentage is null where the mean size is within the margin. Agreement between methods doesn't show that they're right.", "quantities": [{"quantity": "the level above the valence band, in eV", "methods_and_checks": ["DFT, in supercells of 120 to 224 sites, with the screened hybrid HSE06, r²SCAN with 1/ε∞ of exact exchange (DD-r²SCAN), the middle-range hybrid HISS and plain r²SCAN. Each has its own band edges and its own curves, along the line between the two charges' minima. A small v is a vacancy. HSE06's levels passed their lab check, missing 55 measured ones, mostly in Si, Ge and GaN, by 0.13 eV on average (10% of the gap), while HISS's and r²SCAN's failed it. HSE06's differences within a host missed by 0.14 eV, nearly their own mean size, its only three in oxides were about 0.4 eV too shallow, and no gate oxide or silicon nitride was checked."], "members": [{"member": "(0/-1)", "HSE06": 3.63, "DD-r²SCAN": 3.69, "HISS": 3.93, "r²SCAN": 3.07}, {"member": "(-1/-2)", "note": "Its own record has further notes.", "HSE06": 4.29, "DD-r²SCAN": 4.44, "HISS": 4.68, "r²SCAN": 3.78}], "agreement": {"margin": 0.03, "all methods": {"on_each_member's_sign": {"disagree": 0}, "on_each_pair's_order": {"disagree": 0}}, "DD-r²SCAN against HSE06": {"on_each_member's_sign": {"disagree": 0}, "on_each_pair's_order": {"disagree": 0}, "mean_difference": 0.105, "mean_absolute_difference_as_percent_of_the_mean_size": 2.7, "mean_absolute_difference_in_changes_between_members_as_percent_of_their_mean_size": 13.6}, "HISS against HSE06": {"on_each_member's_sign": {"disagree": 0}, "on_each_pair's_order": {"disagree": 0}, "mean_difference": 0.345, "mean_absolute_difference_as_percent_of_the_mean_size": 8.7, "mean_absolute_difference_in_changes_between_members_as_percent_of_their_mean_size": 13.6}, "r²SCAN against HSE06": {"on_each_member's_sign": {"disagree": 0}, "on_each_pair's_order": {"disagree": 0}, "mean_difference": -0.535, "mean_absolute_difference_as_percent_of_the_mean_size": 13.5, "mean_absolute_difference_in_changes_between_members_as_percent_of_their_mean_size": 7.6}}}, {"quantity": "the mean of the two charges' relaxation energies, in eV", "methods_and_checks": ["DFT, in supercells of 120 to 224 sites, with the screened hybrid HSE06, r²SCAN with 1/ε∞ of exact exchange (DD-r²SCAN), the middle-range hybrid HISS and plain r²SCAN. Each has its own band edges and its own curves, along the line between the two charges' minima. A small v is a vacancy. These missed their lab check: 20 in HSE06, mostly in GaN, were too large by 0.17 eV on average (53% of their mean), as an offset and not a factor, though changes within a host were good to 28%."], "members": [{"member": "(0/-1)", "HSE06": 0.83, "DD-r²SCAN": 0.87, "HISS": 0.92, "r²SCAN": 0.77}, {"member": "(-1/-2)", "note": "Its own record has further notes.", "HSE06": 0.42, "DD-r²SCAN": 0.42, "HISS": 0.44, "r²SCAN": 0.4}], "agreement": {"margin": 0.03, "all methods": {"on_each_member's_sign": {"disagree": 0}, "on_each_pair's_order": {"disagree": 0}}, "DD-r²SCAN against HSE06": {"on_each_member's_sign": {"disagree": 0}, "on_each_pair's_order": {"disagree": 0}, "mean_difference": 0.02, "mean_absolute_difference_as_percent_of_the_mean_size": 3.2, "mean_absolute_difference_in_changes_between_members_as_percent_of_their_mean_size": 9.8}, "HISS against HSE06": {"on_each_member's_sign": {"disagree": 0}, "on_each_pair's_order": {"disagree": 0}, "mean_difference": 0.055, "mean_absolute_difference_as_percent_of_the_mean_size": 8.8, "mean_absolute_difference_in_changes_between_members_as_percent_of_their_mean_size": 17.1}, "r²SCAN against HSE06": {"on_each_member's_sign": {"disagree": 0}, "on_each_pair's_order": {"disagree": 0}, "mean_difference": -0.04, "mean_absolute_difference_as_percent_of_the_mean_size": 6.4, "mean_absolute_difference_in_changes_between_members_as_percent_of_their_mean_size": 9.8}}}, {"quantity": "the classical barrier to capturing an electron, in eV, where the level is in the gap and the curves give one under 2.5", "methods_and_checks": ["DFT, in supercells of 120 to 224 sites, with the screened hybrid HSE06, r²SCAN with 1/ε∞ of exact exchange (DD-r²SCAN), the middle-range hybrid HISS and plain r²SCAN. Each has its own band edges and its own curves, along the line between the two charges' minima. A small v is a vacancy. These missed their lab check: half of 16 in HSE06 were 0.12 to 2.3 eV where the measured activation energy is under 0.09, so a high one doesn't show that the real capture is slow."], "members": [{"member": "(0/-1)", "note": "HSE06's, DD-r²SCAN's and HISS's rest on an extended curve.", "r²SCAN": 0.09}, {"member": "(-1/-2)", "note": "Its own record has further notes.", "r²SCAN": 0.02}]}]}